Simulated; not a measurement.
{"formula": "Au5Si", "space_group": "Cm", "property": "optical response and colour of a metal", "method": {"name": "r²SCAN", "program": "dft", "known_error": "In our tests on 21 metals, its reflectance near 633 nm missed the measured one by 4 percentage points in the median, but by 19 to 28 in copper, TiN and AuAl₂, and in an earlier test by 38 in VN."}, "notes": ["The spectrum is that of independent particles, without local fields or spin–orbit coupling. The free electrons' damping isn't calculated, but taken as 0.1 eV. The transitions between bands are smeared by 0.1 eV, and their lifetimes, which would smooth peaks and dips, are left out.", "A reflectance is a flat surface's at normal incidence, and the colour is that of its mirror reflection in daylight. They and ε are means over polarisations. The film is free-standing and has that mean ε, and the sunlight is AM1.5G. The sphere is far smaller than the wavelength, and a value for a range is a mean over photon energy.", "r²SCAN puts the filled d bands of Au too high, so any transitions from them begin too low, in a true metal by some tenths of an eV.", "The lowest plasmon is taken as the first energy at which ε₁ rises through zero with an ε₂ under 2, or under 5 if that zero is sharp.", "The remaining notes are on the crystal's structure and ground state.", "Another structure of this formula, one from Alexandria in space group P1, lies 38 meV per atom below the crystal."], "values": {"unscreened_plasma_energy_of_free_electrons_eV": 5.33, "least_unscreened_plasma_energy_over_polarisations_eV": 5.02, "polarisation_of_plasmon_and_onset": "in the direction in which the crystal conducts best", "lowest_plasmon_eV": null, "interband_onset_eV": null, "reflectance_percent": {"450 nm": 58, "550 nm": 67, "633 nm": 67, "650 nm": 67}, "permittivity_at_633_nm": {"ε1": -11, "ε2": 22}, "interband_ε2": {"0.5 eV": 69, "0.75 eV": 75, "1 eV": 56, "1.25 eV": 36, "1.5 eV": 26, "2 eV": 21, "3 eV": 10, "5 eV": 5.7}, "plasmonic_quality_−ε1/ε2_at_633_nm": 0.52, "colour_CIELAB": {"L*": 85, "a*": -2, "b*": 7, "C*": 8}, "sunlight_absorbed_by_an_opaque_piece_percent": 31, "daylight_through_a_10_nm_film_percent": 24, "width_of_hyperbolic_range_eV": 0.0, "absorption_of_a_small_sphere_in_water_um2_per_um3": {"400 to 700 nm": 19, "700 to 1350 nm": 3.5}, "mean_interband_ε2_from_800_to_2500_nm": 53}, "structure": {"cell": {"a": 9.861, "b": 2.883, "c": 7.586, "beta": 101.88}, "sites": [["Au", "2a", 0, 0, 0], ["Au", "2a", 0.0423, 0, 0.405], ["Au", "2a", 0.303, 0, 0.1676], ["Au", "2a", 0.3986, 0, 0.666], ["Au", "2a", 0.6924, 0, 0.83], ["Si", "2a", 0.7506, 0, 0.4234]], "relaxed_in": "r²SCAN", "starting_structure": "a calculated one from the Alexandria database"}, "ground_state": {"method": "r²SCAN", "program": "dft", "energy_above_hull_meV_per_atom": 89, "magnetic_order": "none"}, "notes_on_the_results": {"notes": ["The free electrons' plasma energy is 5.33 eV (5.7 along b, 5.2 at 26° from a and 5.0 at 37° from c). The plasmon is given for light polarised in the direction in which the crystal conducts best. That polarisation's ε₁ first rises through zero at 4.68 eV, but with an ε₂ of 5.7 that is too damped to count as a plasmon. That polarisation has no plasmon up to 22 eV.", "Up to 8 eV, the mean ε₂ of the transitions between bands has a local peak of 80 at 0.7 eV. For light polarised in the direction in which the crystal conducts best, the ε₂ of the transitions between bands is already over 1 at 0.3 eV, the lowest energy that is looked at, so no onset is given.", "At 633 nm, depending on the polarisation, the reflectance runs from 65 to 70%, a contrast of 4 points by the unrounded values.", "The absorption of a small sphere of it in water has no strong, clear peak between 0.5 and 5 eV, but rises to 75 μm² per μm³ by 5 eV. The sphere's plasmon needs ε₁ near −3.5 and a small ε₂.", "From 5.27 eV to 6.05 eV, ε₁ is negative for one polarisation and positive for another, and that is the widest of several such stretches. But to count as hyperbolic it has to be larger in size than ε₂ in both, and no such range is 0.05 eV wide. Within that stretch it comes nearest at 5.52 eV, where ε is −0.39 + 5.1i at 45° from c and 0.40 + 5.1i along b."]}, "run_times": {"this_property": ["r²SCAN single point with independent-particle optics (6 atoms, 648 k-points, 83 bands, k·p interpolation between the k-points): 2.5 min on 4 vCPUs (Intel Xeon)."]}}